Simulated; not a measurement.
{"formula": "MnCuSb", "space_group": "F-43m", "property": "relaxed structure and formation energy", "method": {"name": "r²SCAN", "program": "dft", "known_error": "On magnetic metals in our tests, it missed measured formation enthalpies by 0.08 eV per atom and volumes by 2% on average."}, "notes": ["A learned potential took the relaxation's first steps, and DFT finished it. No distortion of lower symmetry was looked for, except any that an order of spins or orbitals brings, so the crystal may be unstable against one.", "The values with spin–orbit coupling rest on a further run, with no atom moved and the spins started along c. All the others leave it out.", "The hull is built from a list of measured and predicted phases of these elements, in the same method. Most of those were relaxed by a learned potential and then loosely by DFT, which in a few left the potential's cell as it was.", "In our tests the cohesive energies of 22 transition metals missed by 0.4 eV per atom on average, and a compound carries its elements' errors in proportion.", "The states at the Fermi level are averaged over about 0.1 eV.", "The formation energy is relative to antiferromagnetic δ-Mn (lower in r²SCAN than its usual form), fcc Cu and rhombohedral Sb.", "Our list of phases has no other structure of this formula, so none was compared.", "r²SCAN can give a metal moments that are too large, or that the real one lacks, and can choose the wrong order.", "r²SCAN's large moments on Mn made several metals' volumes over 5% too large in our tests."], "values": {"formation_energy_eV_per_atom": -0.128, "energy_above_hull_meV_per_atom": 28, "cohesive_energy_eV_per_atom": 3.35, "band_gap_eV": 0.0, "states_at_fermi_level_per_eV_per_atom": 0.09, "unenhanced_sommerfeld_coefficient_mJ_per_K2_per_mol_of_atoms": 0.22, "density_g_per_cm3": 7.08, "volume_Å3_per_atom": 18.78, "magnetic_order": "antiferromagnetic", "kind_of_order_is_decided_in_this_method": true, "net_moment_μB_per_formula_unit": 0.0, "formation_energy_with_spin_orbit_eV_per_atom": -0.126, "band_gap_with_spin_orbit_eV": 0.0, "states_at_fermi_level_with_spin_orbit_per_eV_per_atom": 0.09, "dimensions_of_bonding": 3, "is_polar": false, "nearest_neighbours_Å": {"Cu–Sb": 2.64, "Mn–Cu": 2.64}, "neighbours": {"Mn": "4 Cu at 2.64 Å and 6 Sb at 3.04 Å", "Cu": "4 Mn at 2.64 Å and 4 Sb at 2.64 Å", "Sb": "4 Cu at 2.64 Å and 6 Mn at 3.04 Å"}, "lowest_mixture_of_other_formulas": [{"formula": "MnSb", "space_group": "P6_3/mmc", "share_of_atoms": 0.667, "formation_energy_eV_per_atom": -0.235, "structure_is_from": "the Materials Project"}, {"formula": "Cu", "share_of_atoms": 0.333}], "energy_above_that_mixture_meV_per_atom": 28}, "structure": {"cell": {"a": 6.086}, "sites": [["Mn", "4a", 0, 0, 0], ["Cu", "4c", 0.25, 0.25, 0.25], ["Sb", "4b", 0.5, 0.5, 0.5]], "relaxed_in": "r²SCAN", "before_relaxation": {"source": "a calculated one from the Materials Project", "space_group": "F-43m", "cell": {"a": 6.085}, "sites": [["Mn", "4a", 0, 0, 0], ["Cu", "4c", 0.25, 0.25, 0.25], ["Sb", "4b", 0.5, 0.5, 0.5]]}}, "measured": ["The measured magnetic order is antiferromagnetic, canted, with no net magnetisation, at 4 K, by neutron diffraction, on a powder and a single crystal (Regnat et al., arXiv:1804.03223, 2018).", "The measured ordered moment of its Mn atoms is 3.9 μB, at a low temperature, by neutron diffraction, on a powder and a single crystal (Regnat et al., arXiv:1804.03223, 2018).", "The measured Néel temperature is 55 K, from the magnetisation and heat capacity, on a single crystal (Regnat et al., arXiv:1804.03223, 2018).", "Another published value of the Néel temperature is about 50 K, from the magnetic susceptibility, on a polycrystal (Máca et al., arXiv:1102.5373, 2011).", "The measured Weiss temperature is −160 K, from the magnetic susceptibility, on a single crystal (Regnat et al., arXiv:1804.03223, 2018).", "The measured Sommerfeld coefficient is 3 mJ/K² per mole of formula units, at low temperatures, from the heat capacity, on a single crystal (Regnat et al., arXiv:1804.03223, 2018).", "A real order can be non-collinear, or repeat over a longer distance than any of the few arrangements that are calculated.", "An ordered moment that is measured by neutrons includes the orbital part, and in an antiferromagnet is lowered by zero-point fluctuations of the spins, while a calculated one is the spin within a sphere."], "notes_on_the_results": {"notes": ["The relaxed crystal is itself among the listed phases, one from the Materials Project, and the Materials Project or the COD lists a sample in its space group.", "Its electrons could fill whole bands, but these overlap the next by at least 0.73 eV."]}, "run_times": {"relaxation_and_ground_state": ["r²SCAN single point, 8 runs (spin-polarised): from 4 s (3 atoms, 6×6×6 k-mesh) to 79 s (6 atoms, 512 k-points, light settings) on 4 vCPUs (AMD EPYC), summing to 4.5 min.", "r²SCAN relaxation (3 atoms, 9×9×9 k-mesh, spin-polarised, 4 steps): 20 s on 4 vCPUs (AMD EPYC).", "r²SCAN relaxation (3 atoms, 16×16×16 k-mesh, spin-polarised, 4 steps): 38 s on 16 vCPUs (Intel Xeon).", "r²SCAN single point with band energies (6 atoms, 768 k-points, bands at 193 k-points, spin-polarised): 23 s on 16 vCPUs (AMD EPYC).", "r²SCAN single point with density of states (6 atoms, 245 k-points, 1,960-point k-mesh for the density of states, spin-polarised): 34 s on 16 vCPUs (Intel Xeon).", "r²SCAN+SOC single point with density of states (6 atoms, 245 k-points, 1,960-point k-mesh for the density of states): 44 s on 16 vCPUs (AMD EPYC).", "Together these used 56 vCPU-minutes."]}}